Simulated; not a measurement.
{"formula": "B2AsP", "space_group": "P-4m2", "property": "band gap under pressure", "method": {"name": "r²SCAN, from cells of slightly less and more volume with the shape and atoms relaxed, at 0 K", "program": "dft", "known_error": "In our tests of r²SCAN on nine mostly stiff crystals without moments, the gap's dE/d ln V was on average 1.0 eV from the measured one and its dE/dP 7 meV per GPa, though a soft crystal's error per GPa can be many times that."}, "notes": ["The remaining notes are on the crystal's structure and ground state.", "The gap in r²SCAN is typically 20 to 30% too narrow, by our tests."], "values": {"gap_slope_with_pressure_meV_per_GPa": -7.0, "gap_slope_with_log_volume_eV": 1.08, "least_direct_gap_slope_with_log_volume_eV": 1.07, "hydrostatic_bulk_modulus_GPa": 155}, "structure": {"cell": {"a": 3.293, "c": 4.661}, "sites": [["B", "2g", 0, 0.5, 0.2624], ["As", "1a", 0, 0, 0], ["P", "1c", 0.5, 0.5, 0.5]], "relaxed_in": "r²SCAN", "starting_structure": "a calculated one from the Alexandria database"}, "ground_state": {"method": "r²SCAN", "program": "dft", "energy_above_hull_meV_per_atom": 29, "band_gap_eV": 1.29, "magnetic_order": "none"}, "notes_on_the_results": {"notes": ["With 2% less and more volume (steps of 0.02 in ln V), and the shape and atoms relaxed, the pressure changes by +3.22 and −2.98 GPa, which is a bulk modulus of 155 GPa. Each 1% of volume changes a by 0.34% and c by 0.33%.", "The r²SCAN gap changes by −22 meV when squeezed and by +22 meV when stretched, so dE/d ln V is 1.08 eV and dE/dP is −7.0 meV per GPa.", "The least direct gap changes by −21 meV when squeezed and by +21 meV when stretched, so its dE/d ln V is 1.07 eV and its dE/dP is −6.9 meV per GPa."]}, "run_times": {"this_property": ["r²SCAN relaxation in a fixed cell, 5 runs (4 atoms, 720 k-points): from 8 s (1 step) to 12 s (2 steps) on 4 vCPUs (AMD EPYC), summing to 49 s.", "r²SCAN single point with band energies, 3 runs (4 atoms, 245 k-points): from 6 s (bands at 68 k-points) to 6 s (bands at 62 k-points) on 4 vCPUs (AMD EPYC), summing to 18 s.", "Together these used 4.5 vCPU-minutes."]}}